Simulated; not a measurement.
{"formula": "CaZrS3", "space_group": "Pnma", "property": "point defect", "of": {"defect": "Zr on Ca's site"}, "method": {"name": "HSE06 supercell at one k-point, with the atoms held where r²SCAN left them after a search in PBEsol, and corrected for its size", "program": "VASP 6.6.1, with our DFT code for the band gap and the permittivities, and pydefect 0.10.1 for the correction"}, "notes": ["Charges from +2 to −2 were calculated, in a supercell of 60 atoms whose images lie 9.6 Å apart. There, at one mean-value k-point, away from Γ, VASP relaxed 20 defect structures with PBEsol, and then, with r²SCAN, the best at each charge that the defect held. A relaxation stops, often at its first step in the second functional, once it is predicted to gain under 4 meV more in the first or 8 meV in the second, and that gain is counted. One that runs out of steps may have up to 50 meV left. The size correction (after Kumagai and Oba) uses a static permittivity of 45 to 46 by axis.", "VASP then ran HSE06 on five of the defect's structures and on the perfect cell, with the atoms held. Those are the states that were stable in r²SCAN or might become so, with any other spin that lay lowest in PBEsol but that neither of the two could hold, and the hybrid hasn't tested any other charge. The valence-band top is the perfect cell's highest level, moved by r²SCAN's step from its k-point to the true top, and the gap of 2.0 eV is HSE06's by our DFT code.", "Where Zr has a partly filled d or f shell, its levels are less sure, since its structures and spins come from semilocal functionals, and a hybrid too can misplace such a shell.", "Only the nearest neighbours are listed, so longer bonds may be left out.", "The remaining notes are on the crystal's structure and ground state.", "The gap in r²SCAN is typically 20 to 30% too narrow, by our tests."], "caution": "Some of these results are doubtful; see the notes after them.", "structure": {"cell": {"a": 7.056, "b": 9.623, "c": 6.556}, "sites": [["Ca", "4c", 0.0921, 0.25, 0.4671], ["Zr", "4a", 0, 0, 0], ["S", "4c", 0.4648, 0.25, 0.6253], ["S", "8d", 0.1904, 0.5635, 0.683]], "relaxed_in": "r²SCAN", "starting_structure": "a calculated one from the Materials Project"}, "values": {"host_band_gap_eV": 2.03, "stable_charges": [2, 1, 0], "further_charges_may_be_stable": true, "transition_levels": [{"charges": "+2/+1", "above_valence_band_eV": 1.97, "below_conduction_band_eV": 0.06}, {"charges": "+1/0", "above_valence_band_eV": null, "below_conduction_band_eV": null}]}, "ground_state": {"method": "r²SCAN", "program": "our DFT code", "energy_above_hull_meV_per_atom": 29, "magnetic_order": "none"}, "notes_on_the_results": {"notes": ["As the Fermi level rises through the gap, the defect's charge goes from +2 to +1, then 0. (+2/+1) lies 1.97 eV above the valence-band top and 0.06 eV below the conduction-band bottom. (+1/0) isn't settled: at a charge of 0, a further electron may well be held like the one before it, but this method can't show by how much. It isn't known whether the defect can turn negative.", "Counting from the valence-band top, the study from r²SCAN's energies, in the same gap, has (+2/+1) at 1.92 eV; (+1/0) not settled.", "At a charge of +2, it has 8 S at 2.62 to 3.40 Å, where Ca had 8 S at 2.82 to 3.40 Å. At a charge of +1, with one unpaired electron and 49% of the atoms' spin on one Zr, it has 8 S at 2.65 to 3.42 Å, where Ca had 8 S at 2.82 to 3.40 Å.", "These further numbers aren't settled. By HSE06's own states, at +2, +1, 0 and −1, (+1/0) lies 0.16 eV inside the conduction band."], "on_the_method": {"known_error": "This sort of defect wasn't checked systematically, but donors' levels deeper than 0.1 eV were 0.3 eV from measured ones on average, and anion vacancies' 0.5 eV."}}, "run_times": {"this_property": ["Our DFT code, r²SCAN single point (20 atoms, 24 k-points): 12 s on 4 vCPUs (AMD EPYC).", "Our DFT code, HSE06 single point with band energies (20 atoms, 24 k-points, bands at 5 k-points): 3.0 min on 16 vCPUs (AMD EPYC).", "Our DFT code, r²SCAN single point with band energies (20 atoms, 54 k-points, bands at 4 k-points): 20 s on 4 vCPUs (AMD EPYC).", "Our DFT code, r²SCAN DFPT Γ-point phonons, permittivity and Born charges with their ground state (20 atoms, 36 k-points, 210-point k-mesh for the density and further k-points of its own for the field's response): 2.6 min on 16 vCPUs (AMD EPYC).", "pydefect, finite-size charge corrections, 22 runs: 2 s each on 4 vCPUs, summing to 44 s.", "Its runs, timed or not, include those on the perfect crystal, and the semilocal search for the defect's structures."]}}